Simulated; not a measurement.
{"formula": "Ba3Mn2IrO9", "space_group": "R-3m", "property": "effective masses", "method": {"name": "r²SCAN+U without spin–orbit coupling or phonons, as the bare bands' conductivity masses, averaged over each edge's carriers at 300 K", "program": "The DFT code and BoltzTraP2 26.3.1"}, "notes": ["A carrier's mass is the harmonic mean over directions.", "The distance to the next band is the least at one k-point, among the states within 0.1 eV of the edge.", "The masses are averaged over magnetic domains.", "Spin–orbit coupling on its heavy atoms can change the masses markedly.", "The moments are held in their order, which a real crystal may have lost at 300 K. Another order, even of nearly the same energy, can halve or double a heavy mass.", "These masses can depend strongly on the U, and with the same U two codes differed by a quarter in one of our tests. Real carriers in such a crystal may hop as small polarons, which are left out.", "The remaining notes are on the crystal's structure and ground state.", "The magnetic orders were compared without spin–orbit coupling, which is strong on Ir, and can change which is lowest.", "r²SCAN+U can choose the wrong magnetic order, or give one to a crystal that really has none."], "caution": "Some of these results are doubtful; see the notes after them.", "structure": {"cell": {"a": 5.675, "c": 21.682}, "sites": [["Ba", "3a", 0, 0, 0], ["Ba", "6c", 0, 0, 0.2226], ["Mn", "6c", 0, 0, 0.3796], ["Ir", "3b", 0, 0, 0.5], ["O", "9e", 0.5, 0, 0], ["O", "18h", 0.15, 0.85, 0.5623]], "relaxed_in": "r²SCAN+U (U = 1.7 eV on Mn)", "starting_structure": "a calculated one from the Materials Project"}, "values": {"electron_mass_mₑ": 4.4, "electron_masses_by_direction_mₑ": {"in the ab plane": 3.7, "along c": 6.9}, "electron_density_of_states_mass_mₑ": 4.2, "effective_density_of_conduction_states_at_300_K_per_cm3": 2.2e+20, "distance_to_the_next_conduction_band_of_its_spin_eV": 0.49, "hole_mass_mₑ": 6.5, "hole_masses_by_direction_mₑ": {"in the ab plane": 14, "along c": 3.1}, "hole_density_of_states_mass_mₑ": 8.0, "effective_density_of_valence_states_at_300_K_per_cm3": 5.6e+20, "distance_to_the_next_valence_band_of_its_spin_eV": 0.0}, "ground_state": {"method": "r²SCAN+U", "program": "dft", "energy_above_hull_meV_per_atom": 25, "magnetic_order": "antiferromagnetic"}, "notes_on_the_results": {"notes": ["The gap of these bands, 0.25 eV, is well under HSE06's, 1.52, but HSE06 can overstate the gaps of such compounds, so either may be the nearer.", "The real crystal may be a metal, without these band edges.", "The magnetic cell is twice as large as the crystal's primitive cell. That folds the bands, so the next band can be the same one, brought from another wavevector.", "The remaining notes are on the crystal's structure and ground state.", "In its magnetic order, a distortion strains the crystal by up to 0.8% and shifts atoms by up to 0.04 Å, which is averaged out in the structure that is given.", "The ground state's band edges weren't searched for again with spin–orbit coupling, so its gap with that may be too wide.", "The crystal has moments on Ir, which has no U, and in our tests on such compounds so narrow a gap in r²SCAN+U was typically a seventh of HSE06's."], "on_the_method": {"known_error": "We have no test on magnets or on bands as narrow as its electrons' and holes', whose masses depend strongly on the functional and the U, and whose real carriers often hop as small polarons."}}, "run_times": {"this_property": ["r²SCAN+U single point with band energies, 4 runs (30 atoms, 128 k-points, spin-polarised): from 39 s (bands at 46 k-points) to 2.1 min (bands at 320 k-points) on 16 vCPUs (AMD EPYC), summing to 6.5 min.", "BoltzTraP2, band interpolation and Boltzmann transport (30 atoms, 10 bands, 290 irreducible k-points): 6 s on 4 vCPUs (AMD EPYC).", "Together these used 1.8 vCPU-hours."]}}